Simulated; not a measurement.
{"material": "amorphous In₄₅Sn₂₄Ga₂₁Ge₁₀ oxide", "family": "amorphous oxide semiconductors", "design": {"base": "In", "second": "Ge", "second_percent": 10, "third": "Ga", "third_percent": 21, "fourth": "Sn", "fourth_percent": 24}, "nominal_atomic_percent": {"Ga": 7.87, "Ge": 3.75, "In": 16.85, "O": 62.55, "Sn": 8.99}, "method": "One cell of this glass, which learned potentials quenched from the melt and DFT then relaxed. One cell's values scatter about the glass's. Springs kept the hot anions from pairing. So fast a quench leaves more disorder than a real glass has, and the composition may really crystallise or unmix. VASP then calculated the cells in r²SCAN+rVV10 at one k-point, without spin. A cell counts as relaxed if no force is over 0.15 eV/Å. A learned potential proposes how the ions follow a strain or a field, and directions in which it slides are pinned. That can leave one cell's modulus a fifth too high. The moduli are Voigt's averages, an upper bound. Neighbours are counted within 1.32 times the cation's usual distance to its three nearest anions, and their means are over the cations. The mean bond length averages each kind of bond's median. The formation energy is from the elements' crystals and molecules, whose runs had their own cutoff and k-meshes, with no correction. The electrons' responses are plain r²SCAN's. The spectrum is of independent electrons on a finer mesh, with the empty bands raised by HSE06's shift. Tauc's line is fitted where α is 30,000 to 200,000 per cm, and no gap is given where it ends well below the cells' lowest transitions. The index is at 633 nm, from ε∞ in a finite field, with that spectrum's dispersion.", "check_against_measurements": {"summary": "Against measurements on dense films and bulk glasses of oxides and oxynitrides, this method's mean error, and its root-mean-square error in a change, were: density 1% low and 5% (45 cases); Young's modulus 18% low and 21% (29 cases); index 1% high and 3% (34 cases); dielectric constant κ 3% low and 37% (76 cases); Tauc gap 13% low and 23% (31 cases, and 1 with no value). Over amorphous materials of all sorts, they were 1% high and 2% for 50 bond lengths, and 1% high and 13% for 53 coordination numbers. No formation energy or thermal conductivity was compared.", "properties": {"density": {"bar": "met", "least_change_taken_as_resolved": "12%"}, "Young's modulus": {"bar": "missed, with an error in a change of 21% (23% among films), against a bar of 11% and 64% for predicting no change", "least_change_taken_as_resolved": "26%"}, "refractive index": {"bar": "missed, with an error in a change of 4.1% among films, against a bar of 3.5% and 19% for predicting no change", "least_change_taken_as_resolved": "7%"}, "dielectric constant κ": {"bar": "missed, with an error in a change of 37% (45% among films), against a bar of 15% and 90% for predicting no change", "least_change_taken_as_resolved": "57%"}, "mean bond length": {"bar": "missed, with an error in a change of 2.7% among films, against a bar of 2% and 22% for predicting no change", "least_change_taken_as_resolved": "4%"}, "mean coordination number": {"bar": "missed, with an error in a change of 13% (15% among films), against a bar of 10% and 69% for predicting no change", "least_change_taken_as_resolved": "17%"}}}, "atoms_in_the_cell": {"Ga": 8, "Ge": 3, "In": 18, "O": 63, "Sn": 9}, "density_g_per_cm3": 6.407, "youngs_modulus_gpa": 100.577, "mean_coordination": 5.5, "mean_bond_length_angstrom": 2.066, "formation_energy_ev_per_atom": -1.826, "bulk_modulus_gpa": 106.77, "shear_modulus_gpa": 37.445, "failures": [], "structure_from_the_learned_potential": {"cubic_cell_side_angstrom": 10.874, "positions_angstrom": {"Ga": [[6.403, 10.862, 1.236], [4.307, 9.402, 9.611], [5.39, 3.392, 9.337], [3.938, 5.705, 4.217], [6.743, 5.621, 6.033], [1.307, 2.988, 2.756], [9.259, 10.65, 5.902], [3.95, 9.096, 1.951]], "Ge": [[7.733, 7.742, 0.759], [2.693, 7.261, 10.047], [5.477, 0.443, 5.163]], "In": [[3.57, 3.154, 6.672], [6.591, 8.255, 3.803], [1.354, 10.374, 0.093], [3.644, 4.608, 1.131], [9.64, 7.23, 5.235], [9.151, 10.802, 10.472], [7.221, 5.093, 3.002], [1.413, 5.97, 6.936], [0.941, 6.063, 2.205], [5.519, 6.192, 9.191], [9.484, 4.366, 8.127], [2.037, 0.457, 5.269], [0.734, 9.228, 7.909], [7.855, 3.098, 10.863], [4.61, 8.274, 6.581], [6.47, 0.462, 8.184], [4.908, 2.74, 3.462], [8.976, 1.913, 2.791]], "O": [[4.106, 3.055, 10.576], [5.15, 9.776, 8.034], [1.863, 1.509, 10.73], [7.888, 6.286, 4.687], [10.809, 2.191, 1.76], [1.399, 4.357, 1.01], [1.319, 6.731, 8.844], [3.802, 3.935, 4.789], [8.235, 3.72, 1.911], [0.561, 7.892, 6.26], [8.717, 8.501, 3.687], [6.682, 2.108, 9.345], [5.241, 4.617, 2.532], [10.5, 10.08, 1.146], [8.842, 8.873, 6.486], [7.921, 10.094, 8.934], [5.662, 9.631, 2.44], [3.659, 5.779, 10.315], [3.057, 2.692, 2.245], [0.143, 0.014, 6.583], [1.117, 9.968, 3.935], [3.972, 8.255, 0.245], [0.909, 3.355, 8.91], [0.201, 0.079, 9.192], [9.538, 2.081, 10.031], [3.956, 0.889, 4.437], [1.239, 7.239, 0.399], [2.878, 10.534, 1.514], [6.629, 1.465, 4.245], [7.983, 0.874, 6.625], [9.212, 6.446, 8.405], [9.932, 4.707, 10.22], [0.312, 7.561, 3.541], [2.855, 6.639, 5.566], [6.798, 6.99, 2.047], [1.043, 2.094, 4.414], [0.472, 4.503, 3.538], [5.91, 9.631, 5.37], [5.405, 1.516, 1.789], [9.042, 3.064, 4.549], [3.558, 8.317, 3.514], [5.034, 10.855, 10.591], [9.347, 7.048, 0.878], [10.071, 2.665, 6.961], [10.055, 8.611, 9.343], [2.942, 5.88, 2.679], [2.444, 1.416, 7.14], [7.799, 9.485, 0.847], [9.394, 0.199, 4.051], [4.761, 4.337, 7.899], [6.441, 4.103, 4.859], [1.662, 4.019, 6.468], [6.507, 4.633, 10.192], [2.296, 9.189, 9.479], [5.469, 1.603, 6.594], [7.962, 1.082, 1.082], [3.995, 7.554, 8.587], [6.552, 7.027, 7.386], [10.306, 5.378, 6.197], [7.037, 7.534, 9.996], [2.788, 9.425, 6.171], [7.629, 4.204, 7.13], [5.375, 6.763, 5.001]], "Sn": [[0.013, 3.617, 5.296], [10.436, 6.727, 10.075], [0.345, 3.047, 10.789], [8.168, 8.187, 8.314], [7.5, 2.655, 5.802], [1.97, 8.275, 4.683], [3.71, 1.385, 0.734], [10.251, 9.533, 3.017], [0.62, 1.635, 7.974]]}}, "structure_relaxed_by_dft": {"cubic_cell_side_angstrom": 10.843, "positions_angstrom": {"Ga": [[6.395, 10.842, 1.228], [4.296, 9.373, 9.569], [5.382, 3.396, 9.289], [3.939, 5.685, 4.178], [6.708, 5.59, 6.031], [1.309, 2.974, 2.746], [9.234, 10.618, 5.885], [3.943, 9.072, 1.953]], "Ge": [[7.706, 7.72, 0.773], [2.678, 7.244, 10.019], [5.463, 0.432, 5.138]], "In": [[3.575, 3.139, 6.641], [6.564, 8.236, 3.795], [1.35, 10.341, 0.1], [3.631, 4.602, 1.123], [9.612, 7.195, 5.234], [9.131, 10.769, 10.432], [7.199, 5.078, 3.006], [1.426, 5.938, 6.925], [0.912, 6.047, 2.192], [5.5, 6.187, 9.171], [9.466, 4.35, 8.106], [2.029, 0.448, 5.266], [0.73, 9.196, 7.886], [7.84, 3.099, 10.832], [4.588, 8.232, 6.554], [6.443, 0.463, 8.166], [4.901, 2.731, 3.445], [8.944, 1.907, 2.785]], "O": [[4.076, 3.053, 10.506], [5.12, 9.759, 7.983], [1.855, 1.509, 10.671], [7.885, 6.229, 4.689], [10.777, 2.17, 1.749], [1.393, 4.351, 1.004], [1.306, 6.698, 8.829], [3.768, 3.914, 4.754], [8.216, 3.716, 1.912], [0.561, 7.857, 6.247], [8.678, 8.466, 3.682], [6.678, 2.112, 9.31], [5.215, 4.63, 2.536], [10.467, 10.035, 1.143], [8.821, 8.841, 6.469], [7.886, 10.06, 8.912], [5.653, 9.626, 2.447], [3.642, 5.759, 10.278], [3.059, 2.685, 2.224], [0.151, 0.011, 6.558], [1.118, 9.936, 3.912], [3.968, 8.23, 0.248], [0.896, 3.383, 8.876], [0.192, 0.076, 9.168], [9.513, 2.079, 9.976], [3.938, 0.881, 4.417], [1.234, 7.244, 0.408], [2.876, 10.519, 1.511], [6.626, 1.441, 4.217], [7.95, 0.862, 6.616], [9.181, 6.426, 8.386], [9.884, 4.694, 10.215], [0.303, 7.533, 3.541], [2.867, 6.618, 5.56], [6.757, 6.968, 2.049], [1.035, 2.075, 4.401], [0.467, 4.493, 3.534], [5.9, 9.591, 5.365], [5.405, 1.542, 1.76], [9.012, 3.049, 4.545], [3.569, 8.299, 3.529], [5.033, 10.831, 10.543], [9.323, 7.021, 0.902], [10.038, 2.641, 6.943], [10.024, 8.591, 9.333], [2.917, 5.893, 2.656], [2.451, 1.409, 7.144], [7.787, 9.465, 0.862], [9.361, 0.193, 4.034], [4.77, 4.363, 7.84], [6.4, 4.067, 4.849], [1.668, 3.99, 6.443], [6.49, 4.632, 10.171], [2.287, 9.163, 9.446], [5.45, 1.616, 6.565], [7.953, 1.09, 1.066], [3.971, 7.53, 8.549], [6.532, 7.018, 7.37], [10.282, 5.353, 6.195], [7.013, 7.515, 9.977], [2.772, 9.398, 6.168], [7.605, 4.185, 7.124], [5.375, 6.737, 4.981]], "Sn": [[0.013, 3.6, 5.284], [10.403, 6.707, 10.057], [0.34, 3.042, 10.756], [8.139, 8.161, 8.291], [7.474, 2.642, 5.796], [1.963, 8.244, 4.674], [3.706, 1.39, 0.707], [10.215, 9.494, 3.01], [0.626, 1.639, 7.964]]}}, "run_times": ["melt and quench on the learned potential PET-MAD-S 1.6 (with VASP's single points, to correct its pressure), 6 runs (96 to 104 atoms): 3,219 to 4,121 s each on 16 vCPUs (AMD EPYC).", "r²SCAN+rVV10 relaxation in VASP, 6 runs (96 to 104 atoms): 900 to 5,366 s each on 16 vCPUs (AMD EPYC, Intel Xeon).", "r²SCAN response to a field in VASP, 4 runs (96 to 104 atoms): 1,559 to 2,946 s each on 16 vCPUs (AMD EPYC, Intel Xeon).", "r²SCAN+rVV10 force constants in VASP, 4 runs (96 to 104 atoms): 837 to 2,077 s each on 16 vCPUs (AMD EPYC, Intel Xeon).", "r²SCAN+rVV10 elastic constants in VASP, 6 runs (96 to 104 atoms): 1,675 to 3,447 s each on 16 vCPUs (AMD EPYC, Intel Xeon).", "HSE06 levels in VASP, 4 runs (96 to 104 atoms): 204 to 534 s each on 16 vCPUs (AMD EPYC, Intel Xeon).", "r²SCAN optical spectrum in VASP, 4 runs (96 to 104 atoms): 1,601 to 2,285 s each on 16 vCPUs (AMD EPYC, Intel Xeon)."]}